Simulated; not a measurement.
{"formula": "CuP2TeO8", "space_group": "P2_1/m", "property": "band gap", "method": {"name": "HSE06, without phonons or spin–orbit coupling, but for the values that name the coupling", "program": "dft", "known_error": "In our tests on nine magnetic oxides of copper, HSE06's gap was always wider than the measured one, by 1.4 eV on average."}, "notes": ["Whether the gap is direct is judged in the zone of the magnetic cell, which is twice as large as the crystal's primitive cell and folds its bands.", "Excitations within a partly filled d shell can absorb light far below this gap.", "That is with the moments along c, and is only an estimate, since a magnet's band edges may be other states in the two methods.", "The remaining notes are on the crystal's structure and ground state.", "r²SCAN binds monovalent Cu in oxides too weakly against divalent Cu and the metal, by about 0.1 eV for each Cu atom in our test against measurement. So it makes Cu₂O unstable against CuO and Cu, though the real one is stable.", "r²SCAN can choose the wrong magnetic order, or give one to a crystal that really has none."], "caution": "The crystal's structure or ground state is in some doubt; see the notes after the results.", "values": {"band_gap_eV": 4.08, "gap_type": "indirect", "least_direct_gap_eV": 4.14, "band_gap_with_spin_orbit_eV": 4.07, "sizes_of_the_largest_moments_within_atomic_spheres_μB": {"Cu": 0.78}}, "structure": {"cell": {"a": 4.957, "b": 6.39, "c": 9.831, "beta": 102.72}, "sites": [["Cu", "2e", 0.2164, 0.25, 0.1954], ["P", "2e", 0.7395, 0.25, 0.4017], ["P", "2e", 0.8597, 0.25, 0.8828], ["Te", "2e", 0.2646, 0.25, 0.6693], ["O", "2e", 0.1574, 0.25, 0.8431], ["O", "2e", 0.4282, 0.25, 0.386], ["O", "2e", 0.8658, 0.25, 0.5611], ["O", "2e", 0.9226, 0.25, 0.0394], ["O", "4f", 0.3066, 0.5586, 0.1837], ["O", "4f", 0.1529, 0.5629, 0.6688]], "relaxed_in": "r²SCAN", "starting_structure": "a calculated one from the Materials Project"}, "ground_state": {"method": "r²SCAN", "program": "dft", "energy_above_hull_meV_per_atom": 22, "band_gap_eV": 1.79, "band_gap_with_spin_orbit_eV": 1.78, "magnetic_order": "antiferromagnetic"}, "notes_on_the_results": {"notes": ["The gap with spin–orbit coupling is HSE06's, less the 0.01 eV that the coupling takes from the gap in r²SCAN on this structure.", "The remaining notes are on the crystal's structure and ground state.", "The crystal's relaxation moved far from the starting structure."]}, "run_times": {"this_property": ["HSE06 single point with band energies (48 atoms, 12 k-points, bands at 10 k-points, spin-polarised): 1.9 min on 32 vCPUs (AMD EPYC)."]}}